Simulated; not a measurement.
{"material": "amorphous Ta₃₁Ti₂₇Zr₂₇Y₁₅ oxide", "nominal_atomic_percent": {"O": 67.53, "Ta": 10.06, "Ti": 8.77, "Y": 4.87, "Zr": 8.77}, "how_its_cells_were_made": "The learned potential PET-MAD-S 1.6 cooled 6 melts of about 100 atoms (starting temperature 4000 to 4500 K) at 88 to 99 K/ps, with its pressure corrected to DFT's, to 45% of their starting temperature, and then to 300 K in a few ps. VASP, in r²SCAN+rVV10 without spin, then relaxed each glass's atoms and volume at 0 K. Springs kept the hot anions from pairing. So fast a quench leaves more disorder than a real glass has, and the composition may really crystallise or unmix.", "cell": "Number 6 of 6. One cell's values scatter about the glass's.", "atoms_in_the_cell": {"O": 69, "Ta": 11, "Ti": 8, "Y": 5, "Zr": 9}, "structure": {"method": "A learned potential's quench, last relaxed in r²SCAN+rVV10 by our DFT code.", "cubic_cell_side_angstrom": 10.815, "positions_angstrom": {"O": [[0.73, 5.39, 5.12], [3.1, 4.93, 10.75], [2.59, 2.08, 4.27], [3.43, 10.46, 5.94], [5.38, 10.45, 1.06], [5.21, 1.09, 8.13], [0.99, 8.01, 5.64], [0.69, 9.5, 2.66], [1.49, 2.89, 0.24], [5.09, 4.82, 8.06], [2.86, 0.12, 2.07], [3.69, 1.64, 10.58], [6.32, 2.9, 0.52], [7.21, 9.92, 7.94], [8.31, 7.07, 7.16], [5.02, 0.99, 3.48], [1.83, 4.05, 2.53], [9.1, 2.84, 0.42], [3.46, 8.03, 6.33], [7.61, 1.81, 2.76], [2.1, 7.18, 3.17], [0.85, 1.52, 2.22], [0.29, 4.79, 9.82], [10.19, 7.58, 3.57], [2.98, 4.48, 5.04], [6.48, 8.9, 5.42], [7.7, 4.54, 1.94], [4.75, 3.67, 2.95], [1.61, 8.78, 8.38], [7.79, 10.74, 10.53], [6.9, 3.94, 6.68], [4.71, 8.87, 3.4], [9.53, 4.6, 6.62], [7.95, 4.87, 8.93], [4.25, 7.93, 0.6], [2.08, 9.07, 0.76], [7.79, 9.6, 2.5], [1.27, 6.93, 0.02], [4.35, 6.33, 4.22], [9.47, 0.37, 3.91], [5.89, 0.54, 5.88], [9.89, 0.1, 1.08], [8.08, 1.74, 5.9], [0.79, 2.85, 6.09], [8.84, 5.79, 0.26], [2.4, 3.41, 8.59], [2.29, 5.59, 7.35], [7.52, 2.09, 8.79], [7.04, 7.06, 3.03], [3.7, 6.92, 9.2], [7.1, 8.05, 0.3], [10.71, 2.42, 8.41], [9.88, 10.76, 7.77], [6.11, 5.47, 10.78], [6.19, 6.16, 5.75], [0.08, 5.76, 1.84], [0.85, 10.57, 5.77], [1.04, 0.45, 10.28], [4.75, 2.73, 6.02], [6.14, 7.24, 8.55], [4.1, 9.61, 9.28], [9.29, 8.79, 5.8], [9.39, 8.51, 9.31], [2.01, 0.85, 7.88], [6.87, 3.81, 4.21], [10.19, 3.17, 3.79], [8.85, 5.58, 4.35], [9.79, 8.01, 1.06], [10.67, 6.4, 7.88]], "Ta": [[8.81, 9.17, 7.66], [2.8, 8.44, 9.82], [4.07, 9.5, 1.77], [7.73, 4.2, 10.73], [6.93, 5.81, 7.59], [6.57, 2.05, 7.12], [0.82, 7.67, 1.94], [5.85, 7.57, 4.3], [4.09, 1.19, 5.06], [3.43, 5.05, 8.76], [1.38, 4.71, 0.66]], "Ti": [[2.22, 1.79, 9.6], [1.01, 10.81, 1.26], [2.03, 9.22, 6.61], [0.51, 1.23, 7.07], [6.47, 3.24, 2.43], [8.32, 9.4, 0.86], [1.41, 3.67, 4.39], [5.75, 7.16, 10.43]], "Y": [[5.88, 0.98, 10.17], [9.49, 1.13, 9.78], [7.2, 0.12, 4.15], [3.15, 2.31, 1.99], [5.19, 9.65, 7.21]], "Zr": [[10.2, 6.73, 9.86], [8.69, 3.6, 5.13], [8.85, 6.33, 2.38], [2.51, 6.53, 5.17], [5.11, 4.46, 4.94], [9.64, 1.79, 2.34], [9.94, 6.62, 5.73], [10.52, 9.62, 4.41], [0.49, 4.36, 7.7]]}}, "density": {"method": "The volume that VASP's r²SCAN+rVV10 gave after the learned potential's quench.", "known_error": "It was 4% from the measured density (root mean square) in 45 oxide glasses and dense films.", "g_per_cm3": 6.23}, "thermal_conductivity": {"method": "Calculated by the harmonic theory of Allen and Feldman, in r²SCAN+rVV10 without spin, by our plane-wave PAW DFT code. That relaxed the cell's atoms again at its volume, to 0.003 eV/Å, and found its force constants by perturbation theory, at 500 eV and Γ. They were interpolated to 4×4×4 wavevectors, with the long-ranged forces of the Born charges. A mode's diffusivity sums its couplings to the others by the heat flux, and we gave that sum's delta function a Gaussian's standard deviation of 1.1 meV, which is four spacings of the lower half of the modes. The modes have Bose–Einstein statistics, and the structure is frozen at every temperature. Anharmonicity, the long free paths of sound waves, any electrons' heat and a film's interfaces are left out.", "known_error": "It usually reads low, and it failed its check on films. For about 55 bulk oxide glasses at room temperature, it gave a median 0.8 of the measured value, and 0.65 to 1.1 for eight in ten. About a quarter of those were measured as diffusivities, which we multiplied by our own heat capacities. For 19 oxide and nitride films the median was 0.8 too, but that range was 0.5 to 1.6, and it predicted the changes between one laboratory's films no better than assuming none. In–Zn and In–Ga–Zn oxides read 0.45 to 0.75, and no oxide of Hf or Zr could be checked. Other temperatures are nearly unchecked, and the cold values can be much lower still, as Si₃N₄'s was at 100 K.", "at_300_k_w_per_m_k": 0.91, "along_x_y_and_z_at_300_k_w_per_m_k": [0.811, 0.962, 0.958], "by_temperature_w_per_m_k": {"100 K": 0.432, "150 K": 0.614, "200 K": 0.746, "250 K": 0.841, "300 K": 0.91, "400 K": 0.998, "500 K": 1.05, "600 K": 1.08}}, "dielectric_response": {"method": "Perturbation theory in r²SCAN+rVV10 by our DFT code, on a shifted 2×2×2 mesh, with the ions' part from the harmonic modes at Γ. One soft mode can dominate that part in a cell.", "known_error": "These weren't themselves checked against measurements. In 356 oxide cells both constants were a median 2% above those of a method in VASP, whose static constant erred by about 25% against measured oxides. That one was 1.6 to 1.8 times too high for five of nine films with much La or Zr, and only 0.4 to 0.6 of the four highest measured constants, those of Nb₂O₅, SrTa₂O₆, LaLuO₃ and a bismuth borate.", "electronic_dielectric_constant": 4.71, "static_dielectric_constant": 21.7, "mean_born_charges_e": {"O": -2.5, "Ta": 5.84, "Ti": 4.99, "Y": 4.16, "Zr": 5.32}}, "run_times": ["r²SCAN+rVV10 relaxation, perturbation theory with a field and Allen–Feldman sums in our DFT code (102 atoms): 688 s on 16 vCPUs (AMD EPYC)."]}